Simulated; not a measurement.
{"formula": "Sc3Ni2CuAl3", "space_group": "P-62m", "property": "relaxed structure and formation energy", "method": {"name": "r²SCAN", "program": "dft", "known_error": "On alloys and other crystals with few anions or none in our tests, it missed measured formation enthalpies by 0.05 eV per atom and volumes by 1.5% on average. Its competing phases and elements may have used one too. Put on one zero, their energies agreed within 0.13 meV per atom in nine of ten, but about one magnetic run in fifty ended in another state."}, "notes": ["A learned potential took the relaxation's first steps, and DFT finished it. No distortion of lower symmetry was looked for, except any that an order of spins or orbitals brings, so the crystal may be unstable against one.", "The hull is built from a list of measured and predicted phases of these elements, in the same method. Most of those were relaxed by a learned potential and then loosely by DFT, which in a few left the potential's cell as it was.", "In our tests the cohesive energies of 22 transition metals missed by 0.4 eV per atom on average, and a compound carries its elements' errors in proportion.", "The states at the Fermi level are averaged over about 0.1 eV.", "The formation energy is relative to hcp Sc (ferromagnetic in r²SCAN, unlike the real metal; the moments lower that metal by about 40 meV per Sc atom), ferromagnetic fcc Ni, fcc Cu and fcc Al.", "Our list of phases has no other structure of this formula, so none was compared."], "structure": {"cell": {"a": 6.987, "c": 3.393}, "sites": [["Sc", "3f", 0.4111, 0, 0], ["Ni", "2d", "1/3", "2/3", 0.5], ["Cu", "1a", 0, 0, 0], ["Al", "3g", 0.7421, 0, 0.5]], "relaxed_in": "r²SCAN", "before_relaxation": {"source": "a calculated one from the Open Quantum Materials Database", "space_group": "P-62m", "cell": {"a": 6.891, "c": 3.546}, "sites": [["Sc", "3f", 0.4136, 0, 0], ["Ni", "2d", "1/3", "2/3", 0.5], ["Cu", "1a", 0, 0, 0], ["Al", "3g", 0.7457, 0, 0.5]]}}, "values": {"formation_energy_eV_per_atom": -0.581, "energy_above_hull_meV_per_atom": 20, "cohesive_energy_eV_per_atom": 4.59, "band_gap_eV": 0.0, "states_at_fermi_level_per_eV_per_atom": 0.58, "unenhanced_sommerfeld_coefficient_mJ_per_K2_per_mol_of_atoms": 1.36, "density_g_per_cm3": 4.59, "volume_Å3_per_atom": 15.94, "magnetic_order": "none", "dimensions_of_bonding": 3, "is_polar": false, "nearest_neighbours_Å": {"Cu–Al": 2.47, "Ni–Al": 2.63, "Sc–Ni": 2.71}, "neighbours": {"Sc": "4 Ni at 2.71 Å, 6 Al (2 at 2.87 and 4 at 3.03 Å), 1 Cu at 2.87 Å and 2 Sc at 3.39 Å", "Ni": "3 Al at 2.63 Å and 6 Sc at 2.71 Å", "Cu": "6 Al at 2.47 Å and 3 Sc at 2.87 Å", "Al": "2 Cu at 2.47 Å, 2 Ni at 2.63 Å and 6 Sc (2 at 2.87 and 4 at 3.03 Å)"}, "shortest_distances_of_other_pairs_Å": {"Al–Al": 3.12, "Ni–Ni": 3.39, "Cu–Cu": 3.39}, "lowest_mixture_of_other_formulas": [{"formula": "ScNiAl", "space_group": "Pnma", "share_of_atoms": 0.5, "formation_energy_eV_per_atom": -0.648, "structure_is_from": "our own calculations"}, {"formula": "Sc3NiCu2Al3", "space_group": "P-62m", "share_of_atoms": 0.5, "formation_energy_eV_per_atom": -0.553, "structure_is_from": "OQMD"}], "energy_above_that_mixture_meV_per_atom": 20}, "notes_on_the_results": {"notes": ["No lower state came from starting with parallel or opposed spins."]}, "run_times": {"relaxation_and_ground_state": ["The learned potential PET-OMat, first guess at the structure, which DFT may not use (9 atoms): 10 s on 4 vCPUs (AMD EPYC).", "r²SCAN single point, 9 runs: from 11 s (9 atoms, 250 k-points, light settings) to 35 s (18 atoms, 5×5×5 k-mesh, spin-polarised, light settings) on 4 vCPUs (AMD EPYC), summing to 3.1 min.", "r²SCAN single point, 3 runs (18 atoms, 180 k-points, spin-polarised, light settings): 24 to 35 s each on 16 vCPUs (AMD EPYC), summing to 86 s.", "r²SCAN relaxation (9 atoms, 297 k-points, 6 steps): 26 s on 4 vCPUs (AMD EPYC).", "r²SCAN relaxation (9 atoms, 686 k-points, 8 steps): 20 s on 16 vCPUs (AMD EPYC).", "r²SCAN single point with band energies (9 atoms, 432 k-points, bands at 158 k-points): 13 s on 16 vCPUs (AMD EPYC).", "Together these used 46 vCPU-minutes."]}}